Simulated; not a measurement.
{"formula": "Sc3Bi2Sb", "space_group": "Immm", "property": "orbital make-up of the electronic states", "method": {"name": "r²SCAN+rVV10, with Löwdin's projections of the states", "program": "our DFT code", "known_error": "In our tests on 61 crystals, our DFT code and VASP agreed within 0.05 eV on a centre and 1 point on a share nine times in ten, but another choice of orbitals often changes a share by 10 to 60% of itself, and typically moves a centre by 0.1 eV, or by 0.3 for an early metal's d and 0.7 for a metal's p."}, "notes": ["Our DFT code projects the states on free atoms' orbitals, made orthogonal by Löwdin's method, and our own script averages over energy, so counts and shares are approximate.", "A shell's centre is the mean energy of the middle 80% of its filled states, over all its element's atoms, and its marks are the means around their 10% and 90% points. Its count includes its share of the bonds, so a formally empty shell has one too.", "Energies are from the Fermi level, and states are counted down to −17 eV. A shell may have gaps between its marks, so its centre is a mean and needn't be a level. Weight in a distant band can pull a mark far out, and the centre too.", "Densities of states are of both spins, and are converged to about 5%, except beside narrow peaks and in dips. Those at the Fermi level are averaged over about 0.1 eV, so beside a steep edge they take in its tail.", "The rest of the states lies in shells that aren't named, such as most elements' outer s, or in no orbital, as between the atoms. Most metals' empty p shells aren't projected on, so their neighbours' counts and shares take in part of that weight.", "The d shell of Sc is wide enough to take in part of the neighbours' states, so its weight in the filled states and at the Fermi level can be too high.", "These states are calculated without spin–orbit coupling, which would split Bi 6p and Sb 5p."], "values": {"filled_shells": {"Sc 3d": {"electrons_per_atom": 1.8, "centre_eV": -2.16, "lower_mark_eV": null, "upper_mark_eV": -0.9}, "Bi 6s": {"electrons_per_atom": 1.7, "centre_eV": -11.05, "lower_mark_eV": -11.6, "upper_mark_eV": -9.9}, "Bi 6p": {"electrons_per_atom": 4.0, "centre_eV": -2.5, "lower_mark_eV": -4.1, "upper_mark_eV": -1.2}, "Sb 5s": {"electrons_per_atom": 1.6, "centre_eV": -9.52, "lower_mark_eV": -9.8, "upper_mark_eV": -8.2}, "Sb 5p": {"electrons_per_atom": 4.0, "centre_eV": -2.67, "lower_mark_eV": -4.1, "upper_mark_eV": -1.4}}, "states_at_the_fermi_level_per_eV_per_atom": 0.16, "mean_states_per_eV_per_atom_in_ranges_from_the_fermi_level": {"−1.5 to 0 eV": 0.37, "−0.3 to 0 eV": 0.14, "0 to 0.3 eV": 0.18, "0 to 1.5 eV": 0.64}, "shares_at_the_fermi_level_percent": {"Sc 3d": 70, "Bi 6p": 18, "Sb 5p": 8, "the rest": 4}, "states_at_the_fermi_level_per_eV_per_atom_of_its_element": {"Sc 3d": 0.22, "Bi 6s": 0.001, "Bi 6p": 0.085, "Sb 5s": 0.001, "Sb 5p": 0.07}}, "structure": {"cell": {"a": 4.199, "b": 5.943, "c": 12.611}, "sites": [["Sc", "2a", 0, 0, 0], ["Sc", "4i", 0, 0, 0.3375], ["Bi", "4j", 0.5, 0, 0.1679], ["Sb", "2d", 0.5, 0, 0.5]], "relaxed_in": "r²SCAN+rVV10", "starting_structure": "a calculated one from the Alexandria database"}, "ground_state": {"method": "r²SCAN+rVV10", "program": "our DFT code", "energy_above_hull_meV_per_atom": 8, "magnetic_order": "none"}, "notes_on_the_results": {"notes": ["Part of Sc 3d lies far down, among the s bands, which pull its lower mark down to −6.2 eV, so that isn't given as a value.", "Within 1.5 eV of the Fermi level the density of states, per eV and atom and averaged over about 0.1 eV, is highest (1.69) at the upper end of that range. Within 1.5 eV of the Fermi level it is lowest (0.13) at −0.30 eV."]}, "run_times": {"this_property": ["Our DFT code, r²SCAN+rVV10 single point with density of states (6 atoms, 9×9×9 k-mesh, 17×17×17 k-mesh for the density of states): 36 s on 16 vCPUs (AMD EPYC)."]}}